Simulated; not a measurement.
{"formula": "MgB4", "space_group": "Pnma", "property": "a calculation that gave no result", "of": {"calculation": "a search for hops corrected by DFT", "settings": {"ion": "Mg", "by": "interstitial", "charge": 0, "directions": 3}}, "method": {"name": "a search for hops corrected by DFT, for the crystal as relaxed in r²SCAN", "program": "UPET 0.3.1, and the DFT code"}, "caution": "The crystal's structure or ground state is in some doubt; see the notes after the results.", "structure": {"cell": {"a": 5.484, "b": 4.38, "c": 7.398}, "sites": [["Mg", "4c", 0.0431, 0.25, 0.1387], ["B", "4c", 0.0521, 0.25, 0.6478], ["B", "4c", 0.2214, 0.25, 0.8477], ["B", "8d", 0.1328, 0.0581, 0.4372]], "relaxed_in": "r²SCAN", "starting_structure": "a measured one from the Crystallography Open Database"}, "ground_state": {"method": "r²SCAN", "program": "dft", "energy_above_hull_meV_per_atom": 0, "magnetic_order": "none"}, "notes_on_the_results": {"notes": ["No barrier is given for interstitial Mg in a neutral cell in all three directions, since DFT didn't settle the saddle in 10 steps from the learned potential's structure. The search ran in the learned potential PET-MAD, in a supercell of 80 atoms that repeats every 9.2 Å, with the crystal's lattice held. The supercell is neutral, but its interstitial may pass charge to the crystal's bands, and a real one may be charged. As the potential relaxes it in this supercell, without DFT, the interstitial can rest in several forms. Form A is a pair of Mg atoms 2.40 Å apart that share one Mg site. Form B, which is 0.73 eV higher, is a pair of Mg atoms 2.37 Å apart that share one Mg site. In r²SCAN, form A is the lowest, and form B is 0.75 eV higher. Energies are counted from the interstitial's lowest form, and the potential's values, in the same supercell, are in brackets. Those, and the lengths of the hops, come from structures that the potential relaxed and DFT didn't. The interstitial's hops calculated in r²SCAN are one from form A to form A, in which 3 atoms move together, by 1.99, 1.23 and 1.23 Å, with its saddle at 0.97 eV (1.03); one from form B to form B, in which 3 atoms move together, by 1.37, 1.22 and 0.82 Å, at 0.97 eV (0.85); one from form A to form B, in which 4 atoms move together, by 2.25, 1.88, 1.23 and 1.22 Å, at 1.49 eV (0.75). DFT's steps broke off before they had settled the saddle at 1.49 eV, so that energy is only the last step's, and is no result. The potential's own energies, on structures that it relaxed and DFT didn't, give 1.03 eV in this supercell. DFT has no energy for the saddle that limits the path, and each figure that it has comes from a run that broke down, so it is no result. For such a defect a potential can be much farther from DFT than for a simple ion in a salt. In the supercell the potential has 0.25 eV for the saddle that limits its own easiest path, and on the same structures, with no atom moved, a second potential, PET-OMat, has 0.19 eV.", "The remaining notes are on the crystal's structure and ground state.", "In r²SCAN, a gap as narrow as this crystal's is often half the real one, or less."]}, "run_times": {"this_calculation": ["The learned potential PET-MAD, relaxations and nudged elastic bands for an interstitial's hops (81 atoms, at least 5 paths, minima and saddles relaxed again with 321 atoms): 5.7 min on 16 vCPUs (Intel Xeon).", "The learned potential PET-MAD, finite-difference Hessian to precondition DFT's steps, 5 runs (81 atoms): 59 to 81 s each on 4 vCPUs, summing to 6.2 min.", "r²SCAN single point, 23 runs (81 atoms, 9 k-points, spin-polarised): 16 to 41 s each on 16 vCPUs (AMD EPYC), summing to 10 min.", "Together these used 4.7 vCPU-hours."]}}